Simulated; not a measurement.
{"formula": "Rb3Cd2Cl7", "space_group": "I4/mmm", "property": "phonon spectrum", "method": {"name": "harmonic phonons by finite displacements in r²SCAN+rVV10", "program": "Our DFT code for the forces and phonopy 4.13 for the interpolation, with our own scripts for the force constants and sums", "known_error": "In our tests of r²SCAN, 11 of 136 crystals with a measured structure had an imaginary mode, and in 7 crystals whose lowest mode was at 20i to 73i cm⁻¹, VASP's lay within 9 cm⁻¹ of it."}, "notes": ["The force constants are from frozen waves at 4 distinct wavevectors, on a superlattice that is at least 10 Å across.", "The LO–TO splitting is from Born charges and ε∞ found by perturbation theory in our DFT code with r²SCAN.", "The optical frequencies at Γ are without the shift of the longitudinal modes.", "The zone's boundary is listed only where a wave doubles the cell.", "The dispersion's lines are in the reciprocal axes of the conventional cell, and run from Γ up to the wave that doubles the primitive cell. A point with * is interpolated, which is least sure for the lowest branches, and can make a real mode imaginary. At ζ = 0 the longitudinal modes have their shift for that direction.", "A negative frequency is an imaginary one.", "Wavevectors q are in the reciprocal axes of the conventional cell.", "The remaining notes are on the crystal's structure and ground state.", "The gap of a halide in r²SCAN+rVV10 is typically 25 to 35% too narrow, by our tests."], "caution": "Some of these results are doubtful; see the notes after them.", "structure": {"cell": {"a": 5.178, "c": 26.273}, "sites": [["Rb", "2a", 0, 0, 0], ["Rb", "4e", 0, 0, 0.18], ["Cd", "4e", 0, 0, 0.3999], ["Cl", "2b", 0, 0, 0.5], ["Cl", "4e", 0, 0, 0.3024], ["Cl", "8g", 0, 0.5, 0.095]], "relaxed_in": "r²SCAN+rVV10", "starting_structure": "a calculated one from the Materials Cloud three-dimensional crystals database, as copied in the data set Massive Atomic Diversity"}, "values": {"has_imaginary_modes": true, "most_imaginary_frequency_cm-1": -33, "most_imaginary_at": "q = (1/2, 1/2, 0)", "highest_frequency_cm-1": 307, "optical_frequencies_at_gamma_cm-1": [30, 30, 43, 43, 47, 47, 53, 53, 65, 72, 72, 75, 75, 78, 87, 87, 89, 90, 91, 93, 94, 94, 94, 94, 107, 137, 229, 242, 252, 264, 264, 264, 264], "highest_longitudinal_frequency_at_gamma_cm-1": 291, "frequencies_at_zone_boundary_cm-1": {"q = (1/2, 1/2, 0)": [-33, -28, 27, 30, 31, 33, 49, 50, 55, 56, 59, 60, 63, 71, 72, 82, 86, 88, 106, 110, 111, 125, 126, 136, 139, 144, 144, 146, 146, 166, 181, 182, 214, 233, 297, 307], "q = (1/2, 0, 1/2)": [-16, 40, 41, 42, 44, 45, 46, 50, 51, 58, 63, 65, 73, 75, 76, 82, 85, 88, 94, 95, 101, 101, 102, 113, 113, 121, 130, 145, 151, 172, 215, 234, 263, 263, 274, 286], "q = (0, 0, 1)": [13, 13, 26, 26, 43, 44, 44, 49, 49, 50, 50, 53, 61, 72, 72, 75, 75, 85, 87, 87, 91, 93, 94, 94, 94, 94, 108, 132, 139, 233, 254, 264, 264, 264, 264, 270]}, "dispersion_cm-1": {"(ζ, 0, 0)": {"ζ = 0": [0, 0, 0, 30, 30, 43, 43, 47, 53, 53, 55, 65, 72, 75, 75, 75, 78, 87, 88, 89, 90, 91, 93, 94, 94, 94, 107, 137, 137, 229, 242, 252, 264, 264, 264, 291], "ζ = 1/2*": [-16, 40, 41, 42, 44, 44, 47, 50, 51, 59, 63, 65, 73, 75, 76, 83, 85, 88, 94, 95, 101, 101, 102, 112, 115, 120, 130, 145, 151, 171, 215, 234, 263, 263, 274, 286], "ζ = 1": [13, 13, 26, 26, 43, 44, 44, 49, 49, 50, 50, 53, 61, 72, 72, 75, 75, 85, 87, 87, 91, 93, 94, 94, 94, 94, 108, 132, 139, 233, 254, 264, 264, 264, 264, 270]}, "(ζ, ζ, 0)": {"ζ = 0": [0, 0, 0, 30, 30, 43, 43, 47, 53, 53, 55, 65, 72, 75, 75, 75, 78, 87, 88, 89, 90, 91, 93, 94, 94, 94, 107, 137, 137, 229, 242, 252, 264, 264, 264, 291], "ζ = 1/4*": [30, 31, 36, 39, 42, 48, 50, 51, 54, 57, 59, 61, 67, 75, 75, 76, 83, 87, 100, 102, 102, 104, 106, 107, 112, 120, 126, 132, 142, 190, 225, 231, 233, 233, 297, 302], "ζ = 1/2": [-33, -28, 27, 30, 31, 33, 49, 50, 55, 56, 59, 60, 63, 71, 72, 82, 86, 88, 106, 110, 111, 125, 126, 136, 139, 144, 144, 146, 146, 166, 181, 182, 214, 233, 297, 307]}, "(0, 0, ζ)": {"ζ = 0": [0, 0, 0, 30, 30, 43, 43, 47, 47, 53, 53, 66, 72, 72, 75, 75, 78, 87, 87, 90, 90, 91, 93, 94, 94, 94, 94, 136, 137, 242, 243, 264, 264, 264, 264, 273], "ζ = 1/2*": [8, 8, 24, 28, 28, 44, 44, 48, 48, 52, 52, 61, 72, 72, 72, 75, 75, 82, 87, 87, 91, 93, 94, 94, 94, 94, 103, 134, 138, 236, 250, 263, 263, 264, 264, 271], "ζ = 1": [13, 13, 26, 26, 43, 44, 44, 49, 49, 50, 50, 53, 61, 72, 72, 75, 75, 85, 87, 87, 91, 93, 94, 94, 94, 94, 108, 132, 139, 233, 254, 264, 264, 264, 264, 270]}}, "density_of_states": {"bin_width_cm-1": 20, "percent_of_modes": [1, 8, 20, 14, 14, 11, 8, 3, 1, 1, 3, 5, 2, 2, 4, 1], "percent_imaginary": 1.5}, "mean_frequency_cm-1": null, "zero_point_energy_meV_per_atom": null, "vibrational_entropy_J_per_K_mol_atoms": null, "isochoric_heat_capacity_J_per_K_mol_atoms": null}, "ground_state": {"method": "r²SCAN+rVV10", "program": "our DFT code", "energy_above_hull_meV_per_atom": 15, "magnetic_order": "none"}, "notes_on_the_results": {"notes": ["There are imaginary modes at 2 of the 4 wavevectors that were calculated. The lowest calculated mode is 33i cm⁻¹ at q = (1/2, 1/2, 0). It has 85% of its kinetic energy on Cl and 15% on Rb. Cl moves furthest. So the crystal would distort at 0 K, unless zero-point motion prevents it. Heat can make such a structure stable, which harmonic phonons can't show.", "The sums over the modes don't count as values, since they need every mode to be real. With every imaginary mode, which is 1.5% of all, taken as a real one of the same size, the sums over the zone give a mean frequency of 110 cm⁻¹, a zero-point energy of 20.5 meV per atom, and at 298 K an entropy of 46.5 and a heat capacity of 24.1 J/(K·mol of atoms). The lowest gap in the spectrum runs from 151 to 166 cm⁻¹."]}, "run_times": {"this_property": ["Our DFT code, r²SCAN+rVV10 single point (12 atoms, 72 k-points): 14 s on 4 vCPUs (AMD EPYC).", "Our DFT code, r²SCAN+rVV10 single point, 37 runs: from 7 s (12 atoms, 72 k-points) to 23 s (24 atoms, 36 k-points) on 16 vCPUs (AMD EPYC), summing to 9.4 min.", "Our DFT code, r²SCAN DFPT permittivity and Born charges with their ground state (12 atoms, 25 k-points, further k-points of its own for the field's response): 47 s on 4 vCPUs (AMD EPYC).", "phonopy, phonon spectrum and thermal properties from given force constants (12 atoms): 2 s on 4 vCPUs (AMD EPYC).", "phonopy, phonon density of states from given force constants (12 atoms): 2 s on 4 vCPUs (AMD EPYC).", "phonopy, phonon dispersion from given force constants (12 atoms): 1 s on 4 vCPUs (AMD EPYC).", "Together these used 2.6 vCPU-hours."]}}